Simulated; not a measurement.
{"material": "amorphous Sb₂₅Se₇₅", "family": "selector and phase-change alloys", "design": {"base": "Se", "second": "Sb", "second_percent": 25, "third": null, "third_percent": 0, "fourth": null, "fourth_percent": 0}, "nominal_atomic_percent": {"Sb": 25.0, "Se": 75.0}, "method": "One cell of this glass. A learned potential (a NEP) made a melt of about 100 atoms at 1400 K. The DFT code then cooled it on r²SCAN+rVV10's own forces, from 1200 to 300 K at 14 K/ps under 0.3 GPa, at Γ, with large-core PAW datasets, a cutoff of 300 eV, a smearing of 0.15 eV, steps of 10 fs and a loose convergence of the electrons. It then relaxed the atoms and the volume at 0 K, with its usual datasets. One cell's values scatter about the glass's. The load was chosen to bring six trial glasses near their measured densities when a learned potential cooled them. So fast a quench leaves more disorder than a real glass has, and the composition may really crystallise or unmix. The DFT code calculated the cells in r²SCAN+rVV10 at Γ, without spin. A cell counts as relaxed if no force is over 0.15 eV/Å. A learned potential proposes how the ions follow a strain or a field, and directions in which it slides are pinned. That can leave one cell's modulus a fifth too high. The moduli are Voigt's averages, an upper bound. Neighbours are counted within 0.4 Å of the sum of their covalent radii but not across four-membered rings, and their means are over the atoms. The mean bond length averages each kind of bond's median. The formation energy is from the elements' crystals, in the same build and at the same cutoff but on their own k-meshes, with no correction. The electrons' responses are plain r²SCAN's. ε∞ and the Born charges are by perturbation theory, on a shifted 2×2×2 mesh. The spectrum is the DFT code's, of independent electrons on a 2×2×2 mesh, with the empty bands raised by HSE06's shift. Tauc's line is fitted where α is 100,000 to 400,000 per cm. The index is at 1550 nm, from that spectrum alone. The index leaves out the defects' absorption, below the Tauc gap or under 0.25 eV in r²SCAN. From that cut up to the foot of the range of Tauc's fit, or to 0.2 eV above the cut if that is higher, ε₂ is capped by a curve of Tauc's form, (1 − cut/E)², which is scaled to meet the spectrum there, so that ε₂ falls to zero with no step. That shape is a choice. The cut, and the share of ε₂ that the cap keeps, are the whole glass's. A nearly gapless cell's index can be a fifth from the others'. In plain r²SCAN this cell's gap is 1.33 eV at Γ, but 1.20 eV on the spectrum's mesh, so a gap at Γ overstates its band gap.", "check_against_measurements": "None of these values has been checked against measurements.", "atoms_in_the_cell": {"Sb": 24, "Se": 73}, "density_g_per_cm3": 4.737, "youngs_modulus_gpa": null, "mean_coordination": 2.289, "mean_bond_length_angstrom": 2.537, "formation_energy_ev_per_atom": -0.072, "static_dielectric_constant": 14.799, "refractive_index": 2.932, "tauc_gap_ev": null, "bulk_modulus_gpa": null, "shear_modulus_gpa": null, "electronic_dielectric_constant": 8.63, "hse06_gap_between_levels_at_gamma_ev": 1.797, "failures": [], "structure_relaxed_by_dft": {"cubic_cell_side_angstrom": 14.495, "positions_angstrom": {"Sb": [[3.57, 8.815, 8.702], [2.234, 1.668, 10.883], [12.035, 13.049, 3.543], [2.258, 2.651, 14.075], [2.573, 4.75, 8.416], [8.19, 6.638, 13.313], [5.804, 11.153, 6.994], [5.274, 8.63, 12.215], [9.56, 0.476, 10.402], [13.508, 1.591, 1.662], [12.966, 9.808, 12.746], [8.657, 9.918, 9.828], [11.529, 6.668, 9.541], [8.498, 11.695, 1.788], [0.994, 4.858, 4.611], [9.369, 11.095, 5.556], [11.658, 12.445, 8.705], [5.429, 0.098, 11.913], [3.281, 13.549, 2.507], [13.843, 4.222, 11.852], [5.87, 3.652, 13.964], [10.864, 8.333, 0.928], [5.944, 8.809, 1.918], [9.608, 3.444, 12.307]], "Se": [[6.541, 0.304, 9.566], [7.511, 9.786, 0.129], [13.37, 12.354, 13.243], [7.732, 4.311, 8.704], [7.515, 7.74, 10.903], [8.795, 8.602, 7.559], [6.639, 8.695, 6.597], [8.842, 13.108, 13.231], [2.23, 9.731, 13.514], [12.594, 6.579, 3.187], [1.994, 2.942, 2.213], [13.176, 5.47, 1.022], [3.7, 7.564, 4.765], [2.853, 13.827, 9.649], [13.876, 6.57, 10.69], [10.645, 5.823, 12.566], [9.712, 3.333, 9.678], [4.921, 5.657, 5.453], [3.727, 7.2, 10.738], [0.182, 12.576, 11.287], [4.965, 2.431, 4.159], [2.351, 8.589, 1.064], [1.566, 4.925, 13.022], [8.455, 4.716, 6.548], [11.759, 3.342, 4.535], [8.487, 2.552, 5.54], [7.118, 1.424, 13.349], [11.92, 11.388, 6.319], [10.134, 12.501, 11.313], [8.035, 12.367, 7.465], [12.873, 0.486, 5.117], [2.693, 13.291, 14.463], [1.652, 13.73, 6.436], [10.57, 10.321, 2.619], [12.613, 7.216, 7.19], [2.253, 3.259, 6.326], [12.069, 3.508, 6.86], [5.258, 10.669, 9.531], [5.234, 6.999, 14.219], [13.721, 5.146, 7.178], [1.599, 7.17, 5.761], [6.856, 4.851, 11.882], [6.668, 12.402, 12.704], [5.95, 1.548, 2.221], [6.831, 10.865, 3.587], [4.535, 14.415, 8.19], [10.414, 9.656, 13.23], [7.982, 4.237, 0.914], [3.897, 11.409, 13.734], [5.86, 13.687, 2.6], [4.052, 3.078, 9.777], [10.736, 5.404, 3.863], [13.379, 8.843, 0.65], [4.965, 5.834, 7.769], [6.372, 1.686, 5.909], [1.399, 10.086, 2.603], [11.478, 1.607, 11.804], [10.589, 0.186, 8.024], [0.082, 1.256, 13.786], [11.575, 14.438, 1.292], [0.621, 0.074, 4.495], [11.24, 9.248, 9.762], [1.611, 11.346, 6.298], [6.978, 5.201, 2.884], [1.489, 9.909, 9.807], [7.849, 7.344, 3.017], [9.534, 13.39, 4.169], [11.894, 3.56, 0.99], [0.24, 2.856, 9.746], [0.195, 10.34, 7.88], [2.827, 5.125, 2.716], [3.419, 11.083, 3.32], [13.594, 13.899, 9.669]]}}, "notes_on_the_results": {"why_null": "Values of tauc_gap_ev that aren't known to be sound are left out. Values of youngs_modulus_gpa, bulk_modulus_gpa and shear_modulus_gpa that aren't known to be sound are left out."}, "run_times": ["melt and quench on a learned NEP in LAMMPS, and an anneal on PET-MAD-S 1.6, of which only 4 hot melts are used here, 6 runs (97 to 103 atoms): 1,225 to 1,747 s each on 4 vCPUs (AMD EPYC).", "r²SCAN+rVV10 dynamics in the DFT code, for one of a quench's four stages, 16 runs (97 to 103 atoms): 2,170 to 11,872 s each on 16 vCPUs (AMD EPYC, Intel Xeon).", "r²SCAN+rVV10 relaxation, 4 runs (97 to 103 atoms): 121 to 397 s each on 8 vCPUs (AMD EPYC, Intel Xeon).", "r²SCAN+rVV10 elastic constants in the DFT code, with the ions' moves proposed by the learned potential PET-MAD-S 1.6, 4 runs (97 to 103 atoms): 224 to 426 s each on 16 vCPUs (Intel Xeon).", "r²SCAN optical spectrum and HSE06 levels in the DFT code, 4 runs (97 to 103 atoms): 126 to 503 s each on 16 vCPUs (AMD EPYC, Intel Xeon).", "r²SCAN response to a field in the DFT code, 4 runs (97 to 103 atoms): 526 to 849 s each on 16 vCPUs (Intel Xeon).", "r²SCAN+rVV10 force constants in the DFT code, along moves proposed by the learned potential PET-MAD-S 1.6, 4 runs (97 to 103 atoms): 157 to 685 s each on 16 vCPUs (Intel Xeon)."]}